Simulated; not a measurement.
{"formula": "C6H5IN2O2", "space_group": "P-1", "property": "orbital make-up of the electronic states", "method": {"name": "r²SCAN+rVV10, with Löwdin's projections of the states", "program": "our DFT code", "known_error": "In our tests on 61 crystals, our DFT code and VASP agreed within 0.05 eV on a centre and 1 point on a share nine times in ten, but another choice of orbitals often changes a share by 10 to 60% of itself, and typically moves a centre by 0.1 eV, or by 0.3 for an early metal's d and 0.7 for a metal's p."}, "notes": ["Our DFT code projects the states on free atoms' orbitals, made orthogonal by Löwdin's method, and our own script averages over energy, so counts and shares are approximate.", "A shell's centre is the mean energy of the middle 80% of its filled states, over all its element's atoms, and its marks are the means around their 10% and 90% points. Its count includes its share of the bonds, so a formally empty shell has one too.", "Energies are from the valence-band top, and states are counted down to −12 eV. A shell may have gaps between its marks, so its centre is a mean and needn't be a level. Weight in a distant band can pull a mark far out, and the centre too.", "The shares of the highest filled and the lowest empty state are means over any states that are degenerate with them. Those within 0.3 eV can differ, since a flatter band nearby can outweigh that state.", "The rest of the states lies in shells that aren't named, such as most elements' outer s, or in no orbital, as between the atoms.", "These states are calculated without spin–orbit coupling, which would split I 5p."], "caution": "Some of these results are doubtful; see the notes after them.", "structure": {"cell": {"a": 6.287, "b": 7.371, "c": 8.197, "alpha": 73.13, "beta": 85.88, "gamma": 86.13}, "sites": [["C", "2i", 0.0569, 0.1697, 0.1516], ["C", "2i", 0.0642, 0.6661, 0.1897], ["C", "2i", 0.1351, 0.2434, 0.848], ["C", "2i", 0.1444, 0.736, 0.886], ["C", "2i", 0.1981, 0.1633, 0.0132], ["C", "2i", 0.2029, 0.6562, 0.053], ["H", "2i", 0.0505, 0.1359, 0.408], ["H", "2i", 0.1085, 0.606, 0.3203], ["H", "2i", 0.2644, 0.0307, 0.329], ["H", "2i", 0.3547, 0.0937, 0.0361], ["H", "2i", 0.3594, 0.5866, 0.0774], ["O", "2i", 0.2304, 0.2957, 0.5613], ["O", "2i", 0.4683, 0.1653, 0.7432], ["N", "2i", 0.1105, 0.0788, 0.315], ["N", "2i", 0.2871, 0.2336, 0.7087], ["I", "2i", 0.3638, 0.7217, 0.6847]], "relaxed_in": "r²SCAN+rVV10", "starting_structure": "a measured one from the Crystallography Open Database"}, "values": {"filled_shells": {"C 2p": {"electrons_per_atom": 2.7, "centre_eV": -5.26, "lower_mark_eV": -9.9, "upper_mark_eV": -1.3}, "H 1s": {"electrons_per_atom": 0.6, "centre_eV": -6.7, "lower_mark_eV": -10.3, "upper_mark_eV": -4.1}, "O 2p": {"electrons_per_atom": 4.4, "centre_eV": -4.24, "lower_mark_eV": -9.0, "upper_mark_eV": -2.0}, "N 2p": {"electrons_per_atom": 3.0, "centre_eV": -6.6, "lower_mark_eV": -9.5, "upper_mark_eV": -1.0}, "I 5p": {"electrons_per_atom": 4.9, "centre_eV": -2.03, "lower_mark_eV": -4.7, "upper_mark_eV": -1.0}}, "shares_within_0.3_eV_of_the_valence_band_top_percent": {"C 2p": 51, "N 2p": 35, "I 5p": 9, "O 2p": 2, "the rest": 3}, "shares_within_0.3_eV_of_the_conduction_band_bottom_percent": {"O 2p": 41, "C 2p": 27, "N 2p": 27, "I 5p": 2, "the rest": 3}, "shares_of_the_highest_filled_state_percent": {"C 2p": 50, "N 2p": 39, "I 5p": 7, "O 2p": 2, "the rest": 2}, "shares_of_the_lowest_empty_state_percent": {"O 2p": 39, "C 2p": 31, "N 2p": 25, "I 5p": 1, "H 1s": 1, "the rest": 4}}, "ground_state": {"method": "r²SCAN+rVV10", "program": "our DFT code", "energy_above_hull_meV_per_atom": 433, "magnetic_order": "none"}, "notes_on_the_results": {"notes": ["What a shell has below the lowest energy that is counted, as in the 2s bands of N, O and F, is left out, so its count can be short. That limit may run through a band here, so the marks and centres of H 1s may depend on it.", "The remaining notes are on the crystal's structure and ground state.", "In our tests on crystals of molecules, so narrow a gap in r²SCAN+rVV10 was typically 25 to 40% narrower than HSE06's, which may itself be too narrow."]}, "run_times": {"this_property": ["Our DFT code, r²SCAN+rVV10 single point with density of states (32 atoms, 4×4×4 k-mesh, 504-point k-mesh for the density of states): 63 s on 16 vCPUs (AMD EPYC)."]}}